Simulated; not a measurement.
{"formula": "Ca4Ta6O19", "space_group": "I23", "property": "piezoelectric response", "method": {"name": "r²SCAN, from the Berry phases and stresses of strained cells, the Born charges and the vibrations at Γ, at 0 K", "program": "dft", "known_error": "In our tests of r²SCAN on three crystals like wurtzite, d₃₃ was 2 to 20% from the measured one, and a soft crystal's coefficients, or those whose electrons' and atoms' parts largely cancel, can be much further off."}, "notes": ["The coefficients are the independent ones of one domain, in Voigt's notation, with x along a and y in the plane of a and b. e is for a held strain, and d for a free crystal. Both change sign in the inverted crystal.", "The values leave out spin–orbit coupling.", "The remaining notes are on the crystal's structure and ground state.", "In a wide-gap oxide of Ti, V, Nb, Ta, Mo or W, the gap in r²SCAN is typically 0 to 15% below the measured edge of absorption, by our tests."], "structure": {"cell": {"a": 9.258}, "sites": [["Ca", "8c", 0.1408, 0.1408, 0.1408], ["Ta", "12e", 0.167, 0.5, 0], ["O", "2a", 0, 0, 0], ["O", "12d", 0.3621, 0, 0], ["O", "24f", 0.0239, 0.2866, 0.3278]], "relaxed_in": "r²SCAN", "starting_structure": "a calculated one from the Alexandria database"}, "values": {"largest_longitudinal_e_C_per_m2": 0.99, "largest_longitudinal_d_pC_per_N": 31.9, "largest_shear_d_pC_per_N": 55.3, "size_of_hydrostatic_d_pC_per_N": 0.0, "largest_longitudinal_g_mV_m_per_N": 85.2, "largest_thickness_coupling_k2_percent": 2.4, "largest_shear_thickness_coupling_k2_percent": 12.7, "largest_clamped_film_e31f_C_per_m2": 1.64, "largest_harvesting_figure_GPa": 7.8, "e_C_per_m2": {"e14": -0.86}, "d_pC_per_N": {"d14": -55.3}, "elastic_constants_GPa": {"C11": 208, "C12": 50.2, "C44": 15.6}}, "ground_state": {"method": "r²SCAN", "program": "dft", "energy_above_hull_meV_per_atom": 117, "magnetic_order": "none"}, "notes_on_the_results": {"notes": ["The longitudinal e is largest in size along [111], at −0.99 C/m². Of that, +0.20 comes from the electrons with the atoms held, and −1.19 from the atoms' shifts, to which the vibration at 138 cm⁻¹ (40% Ta, 31% Ca and 29% O, by kinetic energy) gives −1.01.", "A plate's most nearly longitudinal thickness vibration has a coupling k² of up to 2.4%, with the plate's normal along [111]. Along it, the static permittivity with the cell held is 36.9, and the stiffness against stretching is 124 GPa. A shear thickness vibration's k² is up to 12.7%, with the normal along (x, y, z) = (0.71, 0.00, 0.71). Its motion is along (x, y, z) = (0.00, 1.00, 0.00), with an e of 0.86 C/m² in size and a stiffness at zero field of 15.6 GPa. The static permittivity along that normal is 36.9.", "In a film that its substrate holds in the plane, the transverse coefficient e₃₁,f, which is the charge on its faces for a stretch in the plane, is up to 1.64 C/m² in size, with the film's normal along (x, y, z) = (0.68, 0.68, 0.29). With that normal, e₃₁,f is +1.64 C/m² for a stretch along (x, y, z) = (−0.21, −0.21, 0.96), against +0.64 for one across that. Of the +1.64, −0.34 comes from the electrons with the atoms held, and +1.98 from the atoms' shifts, to which the vibration at 138 cm⁻¹ (40% Ta, 31% Ca and 29% O, by kinetic energy) gives +1.66. The harvesting figure e₃₁,f²/ε is up to 7.8 GPa, with the normal along (x, y, z) = (0.67, 0.67, 0.30), where the film's relative permittivity is 39.0.", "In size, the largest longitudinal d is 31.9 pC/N, along [111]. The largest voltage coefficient g of a plate with electrodes on its faces, which is d over the free crystal's permittivity, both along its normal, is 85.2 mV m/N, along [111]. The largest shear coefficient of any cut is 55.3 pC/N in size, with the field along [001], and the shear in the plane normal to the field. The crystal isn't polar, so an equal pressure on all sides gives no polarisation."]}, "run_times": {"this_property": ["r²SCAN DFPT Γ-point phonons, permittivity and Born charges with their ground state (29 atoms, 3×3×3 k-mesh, further k-points of its own for the field's response): 67 s on 16 vCPUs (AMD EPYC).", "r²SCAN single point with Berry-phase polarisation, 3 runs (29 atoms, 3×3×3 k-mesh): 14 to 28 s each on 4 vCPUs (AMD EPYC), summing to 68 s.", "Together these used 22 vCPU-minutes."]}}